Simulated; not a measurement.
{"formula": "AgMgCr2O8", "space_group": "C2/m", "property": "Bader charges", "method": {"name": "r²SCAN, with Bader's analysis of the density", "program": "our DFT code", "known_error": "In our tests on over 100 crystals, our DFT code's and VASP's mean charges of an element differed by 0.01 e in the median, and by about 0.3 e at most, in perchlorates, where our DFT code's match a calculation with all the electrons."}, "notes": ["Sites are numbered by element in the order of the structure's list, and are given only where an element's atoms differ by 0.05 e or more.", "A Bader charge is not an oxidation state: in a salt it's usually smaller, and in an alloy it also counts how the atoms share the space.", "Our own script averages the atoms' charges, and gives any maximum of the density on a bond between two like atoms of a non-metal or metalloid to those atoms.", "The remaining notes are on the crystal's structure and ground state.", "r²SCAN can choose the wrong magnetic order, or give one to a crystal that really has none."], "caution": "The crystal's structure or ground state is in some doubt; see the notes after the results.", "values": {"mean_charges_e": {"Ag": 1.15, "Mg": 1.78, "Cr": 2.2, "O": -0.92}, "charges_of_unlike_sites_e": {"O1": -0.9, "O2": -0.75, "O3": -1.01}, "mean_basin_volumes_Å3": {"Ag": 14.7, "Mg": 4.7, "Cr": 7.3, "O": 15.2}}, "structure": {"cell": {"a": 8.795, "b": 5.545, "c": 6.385, "beta": 92.53}, "sites": [["Ag", "2a", 0, 0, 0], ["Mg", "2c", 0, 0, 0.5], ["Cr", "4i", 0.3612, 0, 0.7549], ["O", "4i", 0.2327, 0, 0.5672], ["O", "4i", 0.2823, 0, 0.9737], ["O", "8j", 0.03, 0.2486, 0.2605]], "relaxed_in": "r²SCAN", "starting_structure": "a calculated one from the Alexandria database"}, "ground_state": {"method": "r²SCAN", "program": "our DFT code", "energy_above_hull_meV_per_atom": 24, "magnetic_order": "antiferromagnetic"}, "notes_on_the_results": {"notes": ["The remaining notes are on the crystal's structure and ground state.", "The crystal's relaxation began in space group P-3m1 with 12 atoms in the primitive cell, and didn't keep that symmetry.", "Without a U, the gap in r²SCAN of a compound with moments on an open d shell can be several times too narrow."]}, "run_times": {"this_property": ["Our DFT code, r²SCAN single point with Bader charges (24 atoms, 135 k-points, spin-polarised): 42 s on 16 vCPUs (AMD EPYC)."]}}